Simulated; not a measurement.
{"formula": "Sr2ScO3Cl", "space_group": "P4/nmm", "property": "refractive index and optical absorption", "method": {"name": "r²SCAN by independent particles, moved to HSE06's gap, without excitons, local fields, phonons or spin–orbit coupling", "program": "dft", "known_error": "In our tests on 54 crystals with direct gaps over 1.2 eV, it missed the refractive index measured below the gap by 3% on average, while Abbe numbers were about a quarter too high, and absorption near the edge was often only half the measured."}, "notes": ["The remaining notes are on the crystal's structure and ground state.", "The gap in r²SCAN is typically 20 to 30% too narrow, by our tests."], "values": {"refractive_index_at_long_wavelengths": 1.86, "electronic_permittivity": 3.46, "refractive_index_at_589_nm": 1.89, "refractive_index_at_589_nm_by_polarisation": {"across c": 1.88, "along c": 1.9}, "birefringence_at_long_wavelengths": 0.016, "birefringence_at_589_nm": 0.016, "abbe_number": 42, "onset_of_direct_absorption_at_1_per_μm_eV": 5.93, "onset_above_band_gap_eV": 0.45, "onset_of_direct_absorption_at_10_per_μm_eV": 6.43, "direct_absorption_at_589_nm_per_μm": 0, "efficiency_of_an_ideal_solar_cell_0.5_μm_thick_by_direct_absorption_percent": 0.0}, "structure": {"origin_choice": 2, "cell": {"a": 4.08, "c": 14.119}, "sites": [["Sr", "2c", 0.25, 0.25, 0.0958], ["Sr", "2c", 0.25, 0.25, 0.3474], ["Sc", "2c", 0.25, 0.25, 0.7863], ["O", "2c", 0.25, 0.25, 0.926], ["O", "4f", 0.75, 0.25, 0.2366], ["Cl", "2c", 0.25, 0.25, 0.5753]], "relaxed_in": "r²SCAN", "starting_structure": "a calculated one from the Open Quantum Materials Database"}, "ground_state": {"method": "r²SCAN", "program": "dft", "energy_above_hull_meV_per_atom": 0, "magnetic_order": "none"}, "notes_on_the_results": {"notes": ["Every transition is moved up by 0.91 eV, which makes the least direct gap 5.79 eV, as in HSE06. The band gap in HSE06 is 5.48 eV, and without phonons nothing is absorbed between the two.", "The transition across r²SCAN's least direct gap, at Γ, is weak: its Kane energy 2|p|²/m is 0.14 eV, as a mean over polarisations (0.21 across c and 0.00 along c). That is summed over the 4 transitions within about 0.03 eV of the lowest. The first transition at that point whose mean Kane energy is 1 eV or more lies 0.16 eV higher.", "Some polarisation reaches 1 per μm at 5.92 eV, and at 6.45 eV all of them do, a spread of 0.53 eV. By axis, it is first reached at 5.92 eV across c and 6.45 eV along c.", "Up to 13 eV, the mean ε₂, smoothed, has peaks of 4.3 at 7.5 eV, 4.4 at 8.4 eV and 5.6 at 9.8 eV.", "The onsets share the error of HSE06's gap. In our tests on crystals other than halides to which it gave 4 to 6 eV, HSE06 missed 14 measured band gaps by 0.4 eV on average, nearly always too narrow, and 28 edges of absorption by as much, either way."]}, "run_times": {"this_property": ["HSE06 single point with band energies (14 atoms, 36 k-points, bands at 2 k-points): 19 s on 16 vCPUs (Intel Xeon).", "r²SCAN single point with independent-particle optics, 2 runs (14 atoms, 64 k-points): 12 s (1 k-point for the optics, 60 empty bands) and 2.4 min (78 empty bands) on 4 vCPUs (AMD EPYC).", "Together these used 15 vCPU-minutes."]}}